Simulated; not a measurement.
{"formula": "Zn3Mn9O16", "space_group": "P-4m2", "property": "magnetic ordering temperature, exchange couplings and magnons", "method": {"name": "r²SCAN linear response, with a classical Monte Carlo", "program": "The DFT code and UppASD 6.0.2"}, "notes": ["These values belong to the calculated collinear order, which may well not be the real one, and another order would have others.", "The spins are turned slightly, with all the electrons free to relax, and the energy is mapped on E = −Σ J e·e over pairs of unit vectors, so a positive J favours parallel spins.", "The response leaves out the U with which the crystal was relaxed.", "The model leaves out anisotropy, which can hold a collinear order against a small gain.", "The Curie–Weiss temperature is much rougher than an ordering temperature, and can have the wrong sign where couplings compete.", "A coupling's neighbours are the number of such pairs that an atom of its first site has, on average.", "An element's sites are numbered as they come in the structure.", "The remaining notes are on the crystal's structure and ground state.", "In our tests on oxides, the gap in r²SCAN with a U missed measured ones by 0.5 eV on average, and was about as often too wide as too narrow.", "r²SCAN+U can choose the wrong magnetic order, or give one to a crystal that really has none."], "caution": "The crystal's structure or ground state is in some doubt; see the notes after the results.", "values": {"curie_temperature_K": null, "mean_field_temperature_K": null, "curie_weiss_temperature_K": -318, "model_keeps_the_order": false, "magnon_bandwidth_meV": null, "mean_spins_with_what_they_induce_μB": {"Mn1": 4.8, "Mn2": 3.95, "Mn3": 3.94}, "chief_couplings": [{"pair": "Mn2–Mn2", "distance_Å": 2.86, "neighbours": 1, "spins": "opposed", "J_meV": -25.3}, {"pair": "Mn2–Mn2", "distance_Å": 2.88, "neighbours": 1, "spins": "opposed", "J_meV": -24.6}, {"pair": "Mn2–Mn2", "distance_Å": 3.12, "neighbours": 2, "spins": "half opposed", "J_meV": -3.1}, {"pair": "Mn3–Mn3", "distance_Å": 2.87, "neighbours": 2, "spins": "opposed", "J_meV": -25.5}, {"pair": "Mn3–Mn3", "distance_Å": 3.07, "neighbours": 2, "spins": "half opposed", "J_meV": -3.9}, {"pair": "Mn2–Mn3", "distance_Å": 3.08, "neighbours": 2, "spins": "half opposed", "J_meV": -4.1}, {"pair": "Mn1–Mn2", "distance_Å": 3.42, "neighbours": 8, "spins": "half opposed", "J_meV": -8.5}, {"pair": "Mn1–Mn3", "distance_Å": 3.79, "neighbours": 4, "spins": "half opposed", "J_meV": -10.9}]}, "structure": {"cell": {"a": 5.735, "c": 9.323}, "sites": [["Zn", "1a", 0, 0, 0], ["Zn", "2g", 0, 0.5, 0.2489], ["Mn", "1c", 0.5, 0.5, 0.5], ["Mn", "4j", 0.2489, 0, 0.3721], ["Mn", "4k", 0.2496, 0.5, 0.8763], ["O", "4j", 0.2271, 0, 0.6207], ["O", "4j", 0.2738, 0, 0.1278], ["O", "4k", 0.2222, 0.5, 0.635], ["O", "4k", 0.2742, 0.5, 0.1204]], "relaxed_in": "r²SCAN+U (U = 1.7 eV on Mn)", "starting_structure": "a calculated one from the Materials Project"}, "ground_state": {"method": "r²SCAN+U", "program": "dft", "energy_above_hull_meV_per_atom": 0, "magnetic_order": "ferrimagnetic", "kind_of_order_is_decided_in_this_method": false}, "notes_on_the_results": {"notes": ["In this calculation it is an insulator. The moment on O3 (0.12 μB) counts as induced, and not as a spin. Induced moments are by Hirshfeld's partitioning.", "All of one atom's couplings add up to: Mn1 +5.20, Mn2 +52.5, Mn3 +52.7 meV. In such a sum each counts as positive where it favours this order. The model fades them out between 7 and 14 Å, and each sum is of the faded ones, though the chief couplings are given whole. Pairs that the crystal's symmetry relates have different couplings in this order, which no Heisenberg model on a rigid lattice would give. One cause may be that the order strains the cell, so that the pairs' lengths differ from those listed by up to 0.02 Å. The couplings are therefore averaged, and then add up to: Mn1 −0.76, Mn2 +50.9, Mn3 +51.9 meV. In the model, parallel spins lie 64 meV per spin above this order, with the structure held.", "Cooled in UppASD, the model ends in a spiral or canted state, 1.8 meV per spin below this order. That gain is 7.4% of the cooled state's energy. In that state the Mn1–Mn2 pairs at 3.42 Å that are parallel in this order have a mean cosine of −0.20, and the Mn1–Mn2 pairs at 3.42 Å that are opposed in this order have a mean cosine of −0.20. That is for the averaged couplings. With those that were calculated, a small turn lowers this order's energy markedly, so a canted state or another order may lie lower.", "In a classical Monte Carlo (UppASD) the cooled state orders at 37 K, against 204 K in mean field. Since that state isn't the collinear order that was calculated, neither of its temperatures is given as a value. Couplings from small turns may not hold so far from the calculated order, so they suggest only that turning some spins would lower it. Many other orders have almost the same energy, and the order in which the simulated sample began may only be frozen in, so the Monte Carlo's figure is an upper bound. In a ferrimagnet the Curie–Weiss temperature describes only the susceptibility far above the transition, and says little about the transition itself.", "The response is on a k-mesh of 75 points, with a smearing of 0.05 eV.", "With the same couplings, quantum spins that all had one S would have mean-field and Curie–Weiss temperatures (S + 1)/S times as large as these classical ones. But the model's moments differ in size, and if the real spins do too, no such factor holds.", "For Cr, Mn, Fe and Ni, r²SCAN's couplings are usually too strong (judging by Alaei et al., arXiv:2504.15764). Classical spins order too low, which partly hides that in the temperature.", "The remaining notes are on the crystal's structure and ground state.", "The magnetic order is undecided, since most of the net moment is that of Mn spins, alone or in chains or layers, on which the other spins' couplings largely cancel, and no order was obtained that differs only in that these alternate.", "In its magnetic order, a distortion strains the crystal by up to 0.4% and shifts atoms by up to 0.01 Å, which is averaged out in the structure that is given."]}, "run_times": {"this_property": ["r²SCAN single point (28 atoms, 75 k-points, spin-polarised, light settings): 42 s on 16 vCPUs (AMD EPYC).", "r²SCAN single point with exchange couplings (28 atoms, 75 k-points, spin-polarised): 8.4 min on 16 vCPUs (AMD EPYC).", "UppASD, classical Heisenberg Monte Carlo temperature scan with the model's ground state (9 spins and 1,499 couplings per cell, supercells of some thousands of spins): 5.4 min on 2 vCPUs (AMD EPYC).", "Together these used 2.6 vCPU-hours."]}}